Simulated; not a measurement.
{"formula": "TaW5", "space_group": "C2/m", "property": "optical response and colour of a metal", "method": {"name": "r²SCAN", "program": "dft", "known_error": "In our tests on 21 metals, its reflectance near 633 nm missed the measured one by 4 percentage points in the median, but by 19 to 28 in copper, TiN and AuAl₂, and in an earlier test by 38 in VN."}, "notes": ["The spectrum is that of independent particles, without local fields or spin–orbit coupling. The free electrons' damping isn't calculated, but taken as 0.1 eV. The transitions between bands are smeared by 0.1 eV, and their lifetimes, which would smooth peaks and dips, are left out.", "A reflectance is a flat surface's at normal incidence, and the colour is that of its mirror reflection in daylight. They and ε are means over polarisations. The film is free-standing and has that mean ε, and the sunlight is AM1.5G. The sphere is far smaller than the wavelength, and a value for a range is a mean over photon energy.", "The lowest plasmon is taken as the first energy at which ε₁ rises through zero with an ε₂ under 2, or under 5 if that zero is sharp."], "structure": {"cell": {"a": 10.085, "b": 3.185, "c": 6.377, "beta": 108.45}, "sites": [["Ta", "2a", 0, 0, 0], ["W", "2c", 0, 0, 0.5], ["W", "4i", 0.3319, 0, 0.1685], ["W", "4i", 0.3314, 0, 0.6633]], "relaxed_in": "r²SCAN", "starting_structure": "a calculated one from the Alexandria database"}, "values": {"unscreened_plasma_energy_of_free_electrons_eV": 6.49, "least_unscreened_plasma_energy_over_polarisations_eV": 6.32, "polarisation_of_plasmon_and_onset": "none, as they are those of the mean ε", "lowest_plasmon_eV": null, "interband_onset_eV": null, "reflectance_percent": {"450 nm": 52, "550 nm": 54, "633 nm": 57, "650 nm": 57}, "permittivity_at_633_nm": {"ε1": 0.1, "ε2": 25}, "interband_ε2": {"0.5 eV": 36, "0.75 eV": 27, "1 eV": 34, "1.25 eV": 33, "1.5 eV": 29, "2 eV": 24, "3 eV": 20, "5 eV": 19}, "colour_CIELAB": {"L*": 79, "a*": 2, "b*": 2, "C*": 3}, "sunlight_absorbed_by_an_opaque_piece_percent": 38, "daylight_through_a_10_nm_film_percent": 20, "width_of_hyperbolic_range_eV": 0.0, "absorption_of_a_small_sphere_in_water_um2_per_um3": {"400 to 700 nm": 11, "700 to 1350 nm": 4.5}, "mean_interband_ε2_from_800_to_2500_nm": 31}, "ground_state": {"method": "r²SCAN", "program": "dft", "energy_above_hull_meV_per_atom": 0, "magnetic_order": "none"}, "notes_on_the_results": {"notes": ["The free electrons' plasma energy is 6.49 eV (6.6 at 49° from c, 6.5 along b and 6.3 at 31° from a). The mean ε₁ first rises through zero at 1.93 eV, but with an ε₂ of 25 that is too damped to count as a plasmon. The mean ε has no plasmon up to 24 eV.", "Up to 8 eV, the mean ε₂ of the transitions between bands has local peaks of 34 at 1.1 eV and 24 at 5.5 eV. It is already over 1 at 0.3 eV, the lowest energy that is looked at, so no onset is given.", "At 633 nm, by axis, ε is −0.37 + 25i along c, −0.12 + 25i perpendicular to the bc plane and 0.80 + 24i along b.", "The absorption of a small sphere of it in water has no strong, clear peak between 0.5 and 5 eV, but rises to 24 μm² per μm³ by 5 eV. The sphere's plasmon needs ε₁ near −3.5 and a small ε₂.", "From 1.86 eV to 2.09 eV, ε₁ is negative for one polarisation and positive for another, and that is the widest of several such stretches. But to count as hyperbolic it has to be larger in size than ε₂ in both, and no such range is 0.05 eV wide. Within that stretch it comes nearest at 1.91 eV, where ε is −0.53 + 25i at 3° from c and 0.52 + 24i along b."]}, "run_times": {"this_property": ["r²SCAN single point with independent-particle optics (6 atoms, 756 k-points, 60 empty bands): 70 min on 4 vCPUs (AMD EPYC)."]}}